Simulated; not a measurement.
{"formula": "Na4GeO4", "space_group": "P-1", "property": "point defect", "of": {"defect": "Cl on O's site", "site": ["O", "2i", 0.3518, 0.846, 0.9273]}, "method": {"name": "r²SCAN supercell at one k-point, searched from several starting structures in PBEsol, relaxed in VASP, given its energies by single points in our DFT code, corrected for its size, and set against HSE06's band edges", "program": "VASP 6.6.1 for the supercells' structures, with our DFT code for their energies, our DFT code for the band edges and the permittivity, and pydefect 0.10.1 for the correction", "known_error": "Twenty donors' levels were 0.15 eV from measured ones on average, but the seven deeper than 0.1 eV were 0.4 off and the worst 1.4; formation energies were 0.5 eV off for Schottky and Frenkel pairs, nearly all in halides, and a like calculation of neutral oxygen vacancies was 0.8 eV off. All those tests but the oxygen vacancies' had VASP's energies for the supercells, and not our DFT code's. The cells weren't relaxed again in our DFT code, which would usually change the energies only slightly."}, "notes": ["The remaining notes are on the crystal's structure and ground state.", "The gap in r²SCAN is typically 20 to 30% too narrow, by our tests."], "caution": "Some of these results are doubtful; see the notes after them.", "values": {"host_band_gap_eV": 4.66, "stable_charges": null, "transition_levels": [{"charges": "+1/0", "above_valence_band_eV": null, "below_conduction_band_eV": null}, {"charges": "0/-1", "above_valence_band_eV": null, "below_conduction_band_eV": null}], "formation_energy_with_fermi_level_at_valence_band_top_eV": {"+1": -1.18, "0": null, "-1": 6.33}, "formation_energy_with_fermi_level_in_mid_gap_eV": null, "growth_for_these_energies": {"favours_the_defect": "most", "chemical_potentials_from_elements_at_0_K_eV": {"Cl": -3.24, "O": -3.26}, "in_equilibrium_with": ["elemental Ge", "solid NaCl from the Materials Project"]}, "unpaired_electrons": {"+1": 0, "0": 1, "-1": 0}}, "structure": {"cell": {"a": 5.664, "b": 5.673, "c": 8.563, "alpha": 81.3, "beta": 71.41, "gamma": 68.08}, "sites": [["Na", "2i", 0.0197, 0.2661, 0.4353], ["Na", "2i", 0.1065, 0.7288, 0.1792], ["Na", "2i", 0.2593, 0.2432, 0.013], ["Na", "2i", 0.4483, 0.2399, 0.6038], ["Ge", "2i", 0.343, 0.721, 0.755], ["O", "2i", 0.1401, 0.5305, 0.8047], ["O", "2i", 0.2042, 0.9741, 0.6239], ["O", "2i", 0.3373, 0.4702, 0.3613], ["O", "2i", 0.3518, 0.846, 0.9273]], "relaxed_in": "r²SCAN", "starting_structure": "a calculated one from the Materials Project"}, "ground_state": {"method": "r²SCAN", "program": "our DFT code", "energy_above_hull_meV_per_atom": 0, "magnetic_order": "none"}, "notes_on_the_results": {"notes": ["Charges from +1 to −1 were calculated, in a supercell of 72 atoms whose images lie 10.6 Å apart. There, at one mean-value k-point, away from Γ, VASP relaxed eleven defect structures with PBEsol, and then, with r²SCAN, the best at each charge that the defect held. A relaxation stops, often at its first step in the second functional, once it is predicted to gain under 4 meV more in the first or 8 meV in the second, and that gain is counted. One that runs out of steps may have up to 50 meV left. The size correction (after Kumagai and Oba) uses a static permittivity of 5.8 to 7.2 by axis. Of three sites it is on the one that is lowest at a charge of +1, by 0.14 and 0.28 eV in PBEsol. Its other charges were started only there, and on another site its levels may differ. Of the four sites that O has, only three were calculated.", "Aligned by the mean electrostatic potential, HSE06's valence-band top lies 0.80 eV below r²SCAN's, and its conduction-band bottom 0.26 eV above r²SCAN's, whose gap is 3.60 eV with the supercell's settings. Unless it is said below, a deep level stays put while those edges move, so its depth changes by that edge's shift.", "The formation energies and levels are from single points in our DFT code with r²SCAN, at the same k-point, on the structures that VASP relaxed: the perfect cell's and the defect's at charges of +1, 0 and −1, and also as the trapped electron distorts it. The elements' energies are our DFT code's too, as the chemical potentials are. The structures, the spins, the orbitals that decide which states count and the relaxation that follows a capture are VASP's. So are r²SCAN's own gap and band edges above.", "The charges' crossing (+1/−1) lies 3.76 eV above the valence-band top.", "At a charge of +1, it has 1 Ge at 2.28 Å and 4 Na at 2.60 to 3.23 Å, where O had 1 Ge at 1.75 Å and 4 Na at 2.27 to 3.09 Å. At a charge of −1, it has 5 Na at 2.40 to 2.56 Å and 1 O at 2.92 Å, where O had 1 Ge at 1.75 Å and 3 Na at 2.27 to 2.32 Å (of which 1 Ge is now 4.04 Å away), and lies 2.4 Å off the site. At a charge of 0 the defect has the localised electron. 36% of its orbital is on one Ge, with 16% on one Cl and 42% in all on three O nearby. The Ge's 3 bonds to O, of 1.74 Å, lengthen by 0.07 Å, and its bond to Cl, of 2.28 Å, lengthens by 0.48 Å.", "The following capture's numbers are only for information, and aren't settled, since the energy of one of its two charges isn't. At a charge of 0 the defect can capture a hole from the valence-band top, which frees 3.23 eV. The atoms then move, by 5.2 amu^½ Å in mass-weighted distance, and give 1.90 eV to phonons, so the emission peaks at 1.33 eV. Of that relaxation, 0.41 eV is the correction for the cell's size, mostly for the ions' polarisation beyond it. The motion and its forces are only those within the cell. By the forces that set off that motion, the phonons' mean energy is 42 meV, and so the Huang–Rhys factor is 45. That makes the band 0.67 eV wide at half its height in the cold, and 0.81 eV at 300 K. The two states' parabolas cross 0.23 eV up, which is the classical barrier to capture without light. Any error in HSE06's gap passes into these energies.", "At a charge of 0 the electron is loosely trapped. In our tests such ones came out up to 1.1 eV deeper than in HSE06, so that charge's energy and levels aren't settled. That charge may be the lowest in mid-gap, so the energy there isn't settled.", "These numbers aren't settled, and are only for information. The charges that came out stable are +1, 0 and −1. With the Fermi level at the valence-band top, the formation energy came out at 2.05 eV at a charge of 0. A localised carrier's energy is from an orbital of the distorted cell without it, and moves with its band edge from r²SCAN to HSE06. Counted from the valence-band top, the runs put the level (+1/0) at 3.23 eV and the level (0/−1) at 4.28 eV. In mid-gap the formation energy came out at 1.15 eV.", "Cl₂ and O₂ are taken as no richer than at 1000 K and 1 bar, and all else is at 0 K. With the Fermi level less than 1.18 eV above the valence-band top its energy is below zero, so it would form until it had pushed the Fermi level back.", "At a charge of −1 it has moved so far that it is really an interstitial beside a vacancy. Only the nearest neighbours are listed, so longer bonds may be left out. HSE06 often makes so wide a gap too narrow, by a few tenths of an eV or, in the widest, by over 2 eV, so levels may lie further from one edge or both than is given, and one just inside the true gap may be missed. The edges' error also passes into the formation energies of charged states, and of those with a shallow or localised carrier."]}, "run_times": {"this_property": ["Our DFT code, r²SCAN single point, 6 runs: from 12 s (72 atoms, 1 k-point) to 82 s (72 atoms, 1 k-point, spin-polarised) on 4 vCPUs, summing to 3.8 min.", "Our DFT code, HSE06 single point with band energies (18 atoms, 24 k-points, bands at 2 k-points): 78 s on 16 vCPUs (AMD EPYC).", "Our DFT code, r²SCAN single point with band energies (18 atoms, 75 k-points, bands at 4 k-points): 7 s on 16 vCPUs (AMD EPYC).", "Our DFT code, r²SCAN single point with band energies (18 atoms, 75 k-points, bands at 14 k-points): 42 s on 4 vCPUs (Intel Xeon).", "Our DFT code, r²SCAN DFPT Γ-point phonons, permittivity and Born charges with their ground state (18 atoms, 48 k-points, further k-points of its own for the field's response): 52 s on 16 vCPUs (AMD EPYC).", "pydefect, finite-size charge corrections, 15 runs: 2 to 3 s each on 4 vCPUs, summing to 33 s.", "Its runs, timed or not, include those on the perfect crystal, and any on an element, but not those behind its hull of competing phases."]}}